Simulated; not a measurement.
{"formula": "Y3Mg2Ir3Zn", "space_group": "Amm2", "property": "electric field gradients and quadrupole couplings", "method": {"name": "r²SCAN", "program": "dft", "known_error": "These runs use's own PAW data, which differ from the ground state's."}, "notes": ["The gradients are for atoms at rest. Vzz is the tensor's principal value of largest size. A coupling is the size of eQVzz/h, for the isotope's tabulated quadrupole moment Q (Stone, IAEA, INDC(NDS)-0833, 2021). A site's number counts its element's sites in the structure's order.", "Spin–orbit coupling is left out, which can move the gradients at and beside Ir. In our tests it moved some heavy elements' by next to nothing, and Bi's in Bi₂Se₃ by over half."], "caution": "Some of these results are doubtful; see the notes after them.", "values": {"sites": {"Y1": {"Vzz_1e21_V_per_m2": -2.63, "asymmetry": 0.8}, "Y2": {"Vzz_1e21_V_per_m2": 2.8, "asymmetry": 0.8}, "Mg": {"Vzz_1e21_V_per_m2": -0.87, "asymmetry": 0.44, "isotope": "25Mg", "quadrupole_coupling_size_MHz": 4.19, "highest_NQR_line_MHz": 1.21}, "Ir1": {"Vzz_1e21_V_per_m2": 9.11, "asymmetry": 0.7, "Vzz_axis": "along b", "isotope": "191Ir", "quadrupole_coupling_size_MHz": 180, "highest_NQR_line_MHz": 96.8}, "Ir2": {"Vzz_1e21_V_per_m2": 15.6, "asymmetry": 0.5, "Vzz_axis": "along a", "isotope": "191Ir", "quadrupole_coupling_size_MHz": 307, "highest_NQR_line_MHz": 160}, "Zn": {"Vzz_1e21_V_per_m2": 2.45, "asymmetry": 0.67, "isotope": "67Zn", "quadrupole_coupling_size_MHz": 7.22, "highest_NQR_line_MHz": 2.02}}}, "structure": {"cell": {"a": 4.028, "b": 12.443, "c": 7.146}, "sites": [["Y", "2a", 0, 0, 0], ["Y", "4d", 0, 0.2012, 0.372], ["Mg", "4e", 0.5, 0.1207, 0.7007], ["Ir", "2a", 0, 0, 0.5702], ["Ir", "4e", 0.5, 0.1662, 0.0796], ["Zn", "2b", 0.5, 0, 0.335]], "relaxed_in": "r²SCAN", "starting_structure": "a calculated one from the Open Quantum Materials Database"}, "ground_state": {"method": "r²SCAN", "program": "dft", "energy_above_hull_meV_per_atom": 10, "magnetic_order": "none"}, "notes_on_the_results": {"notes": ["By Löwdin's projections in the DFT code, Ir1's d orbitals hold 8.61 electrons, and dxy + dx²−y² − (dxz + dyz)/2 − dz² is +0.01, with z along the axis of Vzz; Ir2's d orbitals hold 8.40 electrons, and dxy + dx²−y² − (dxz + dyz)/2 − dz² is +0.03, with z along the axis of Vzz. These counts move charge from anions to cations, so they compare only between sites with like neighbours, and to about 0.03 electron. A positive imbalance makes Vzz more positive, but uneven p orbitals, which aren't counted, often outweigh it.", "The gradient at Ir1 and Ir2 is less sure than the known error says.", "At Y1, Y2, Mg and Zn, a coarser mesh of k-points may change the gradient by up to a quarter, or by 0.04 × 10²¹ V/m² where it is small."]}, "run_times": {"this_property": ["r²SCAN single point with electric field gradients (9 atoms, 2,448 k-points): 3.2 min on 4 vCPUs (Intel Xeon).", "r²SCAN single point with electric field gradients on a coarser k-mesh as a check (9 atoms, 1,080 k-points): 2.7 min on 4 vCPUs (Intel Xeon).", "r²SCAN single point (9 atoms, 480 k-points): 55 s on 4 vCPUs (AMD EPYC).", "Together these used 28 vCPU-minutes."]}}